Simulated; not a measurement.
{"material": "amorphous Zn₅₁Sn₄₉ oxide", "nominal_atomic_percent": {"O": 59.84, "Sn": 19.68, "Zn": 20.48}, "how_its_cells_were_made": "The learned potential PET-MAD-S 1.6 cooled 6 melts of about 102 atoms (starting temperature 3200 to 3700 K) at 70 to 82 K/ps, with its pressure corrected to DFT's, to 45% of their starting temperature, and then to 300 K in a few ps. VASP, in r²SCAN+rVV10 without spin, then relaxed each glass's atoms and volume at 0 K. Springs kept the hot anions from pairing. So fast a quench leaves more disorder than a real glass has, and the composition may really crystallise or unmix.", "cell": "Number 1 of 6. One cell's values scatter about the glass's.", "atoms_in_the_cell": {"O": 61, "Sn": 20, "Zn": 21}, "structure": {"method": "A learned potential's quench, last relaxed in r²SCAN+rVV10 by our DFT code.", "cubic_cell_side_angstrom": 10.829, "positions_angstrom": {"O": [[2.17, 7.94, 0.35], [7.51, 5.47, 2.89], [2.49, 5.49, 4.98], [7.05, 7.82, 0.94], [6.09, 4.73, 0.92], [4.56, 7.72, 6.49], [1.66, 3.0, 2.7], [1.25, 4.08, 7.73], [3.36, 4.71, 1.22], [8.58, 9.79, 2.49], [9.46, 3.68, 8.36], [8.38, 8.03, 4.57], [10.43, 9.56, 10.36], [0.63, 2.8, 10.4], [10.71, 0.95, 8.31], [2.75, 0.46, 4.18], [9.82, 7.3, 0.91], [0.57, 9.13, 3.2], [4.93, 1.71, 0.61], [6.36, 2.43, 5.27], [4.68, 5.65, 3.53], [0.92, 3.34, 5.28], [5.79, 8.15, 3.36], [3.58, 4.09, 9.63], [6.71, 5.81, 5.88], [5.16, 0.06, 6.24], [7.57, 2.69, 10.4], [10.13, 1.63, 3.27], [3.85, 6.75, 8.86], [5.31, 1.68, 8.43], [9.26, 9.09, 7.11], [9.37, 2.02, 6.11], [8.85, 4.04, 4.9], [6.61, 7.67, 9.13], [3.3, 1.99, 6.59], [1.58, 6.15, 2.59], [6.19, 4.94, 8.69], [1.21, 7.94, 8.45], [7.42, 2.3, 2.52], [0.21, 0.02, 5.33], [9.83, 3.9, 1.68], [2.55, 9.91, 6.88], [6.87, 10.43, 0.12], [5.64, 0.09, 3.48], [4.32, 9.87, 1.04], [9.66, 7.03, 9.02], [3.9, 3.24, 4.33], [1.47, 0.65, 1.06], [0.97, 7.89, 5.72], [4.61, 7.12, 0.67], [8.12, 0.14, 4.99], [8.0, 0.7, 8.08], [9.91, 5.89, 6.33], [10.01, 6.28, 3.57], [4.41, 9.61, 9.0], [3.07, 8.47, 3.88], [9.73, 1.11, 0.3], [4.43, 4.64, 6.76], [8.6, 5.13, 10.59], [2.56, 0.95, 9.38], [1.01, 5.72, 10.47]], "Sn": [[4.48, 1.35, 4.85], [10.5, 7.62, 7.22], [2.63, 3.9, 6.24], [0.21, 2.3, 1.51], [7.18, 9.49, 3.97], [5.46, 8.82, 10.55], [9.57, 0.15, 6.82], [8.3, 2.17, 4.35], [0.4, 7.71, 10.28], [1.79, 9.61, 5.02], [8.16, 7.03, 10.33], [7.85, 3.89, 1.3], [10.25, 3.82, 6.51], [3.08, 6.04, 10.56], [0.63, 0.44, 10.06], [3.82, 0.34, 7.82], [2.85, 4.61, 3.1], [5.52, 6.44, 7.63], [8.36, 6.0, 4.71], [5.9, 6.43, 2.09]], "Zn": [[3.34, 0.61, 0.51], [10.13, 10.56, 3.52], [6.36, 1.19, 9.94], [7.77, 4.16, 9.04], [6.22, 0.85, 1.75], [4.91, 3.54, 8.31], [8.77, 10.25, 0.58], [9.67, 8.06, 2.8], [0.84, 6.42, 4.5], [4.35, 9.47, 2.87], [10.63, 4.49, 9.69], [10.69, 5.61, 1.78], [6.64, 1.18, 6.9], [9.07, 1.84, 9.31], [1.94, 8.1, 2.23], [4.65, 3.54, 0.41], [2.11, 2.97, 9.2], [5.59, 4.36, 5.1], [1.18, 1.73, 4.28], [3.11, 8.27, 7.87], [4.13, 7.05, 4.79]]}}, "density": {"method": "The volume that VASP's r²SCAN+rVV10 gave after the learned potential's quench.", "known_error": "It was 4% from the measured density (root mean square) in 45 oxide glasses and dense films.", "g_per_cm3": 6.18}, "thermal_conductivity": {"method": "Calculated by the harmonic theory of Allen and Feldman, in r²SCAN+rVV10 without spin, by our plane-wave PAW DFT code. That relaxed the cell's atoms again at its volume, to 0.003 eV/Å, and found its force constants by perturbation theory, at 500 eV and Γ. They were interpolated to 4×4×4 wavevectors, with the long-ranged forces of the Born charges. A mode's diffusivity sums its couplings to the others by the heat flux, and we gave that sum's delta function a Gaussian's standard deviation of 0.99 meV, which is four spacings of the lower half of the modes. The modes have Bose–Einstein statistics, and the structure is frozen at every temperature. Anharmonicity, the long free paths of sound waves, any electrons' heat and a film's interfaces are left out.", "known_error": "It usually reads low, and it failed its check on films. For about 55 bulk oxide glasses at room temperature, it gave a median 0.8 of the measured value, and 0.65 to 1.1 for eight in ten. About a quarter of those were measured as diffusivities, which we multiplied by our own heat capacities. For 19 oxide and nitride films the median was 0.8 too, but that range was 0.5 to 1.6, and it predicted the changes between one laboratory's films no better than assuming none. In–Zn and In–Ga–Zn oxides read 0.45 to 0.75, and no oxide of Hf or Zr could be checked. Other temperatures are nearly unchecked, and the cold values can be much lower still, as Si₃N₄'s was at 100 K.", "at_300_k_w_per_m_k": 0.805, "along_x_y_and_z_at_300_k_w_per_m_k": [0.833, 0.805, 0.776], "by_temperature_w_per_m_k": {"100 K": 0.457, "150 K": 0.6, "200 K": 0.695, "250 K": 0.76, "300 K": 0.805, "400 K": 0.859, "500 K": 0.889, "600 K": 0.906}}, "dielectric_response": {"method": "Perturbation theory in r²SCAN+rVV10 by our DFT code, on a shifted 2×2×2 mesh, with the ions' part from the harmonic modes at Γ. One soft mode can dominate that part in a cell.", "known_error": "These weren't themselves checked against measurements. In 356 oxide cells both constants were a median 2% above those of a method in VASP, whose static constant erred by about 25% against measured oxides. That one was 1.6 to 1.8 times too high for five of nine films with much La or Zr, and only 0.4 to 0.6 of the four highest measured constants, those of Nb₂O₅, SrTa₂O₆, LaLuO₃ and a bismuth borate.", "electronic_dielectric_constant": 4.24, "static_dielectric_constant": 15.2, "mean_born_charges_e": {"O": -2.07, "Sn": 4.07, "Zn": 2.14}}, "run_times": ["r²SCAN+rVV10 relaxation, perturbation theory with a field and Allen–Feldman sums in our DFT code (102 atoms): 760 s on 16 vCPUs (AMD EPYC)."]}